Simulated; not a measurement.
{"formula": "Mg3B7O13Cl", "space_group": "F-43c", "property": "elastic stiffness", "method": {"name": "r²SCAN, from the stresses under small strains with the atoms relaxed, at 0 K", "program": "dft", "known_error": "In our tests of r²SCAN on semiconductors and insulators without moments, the bulk modulus was typically 6% from the measured one (167 crystals), and the shear modulus 4%, mostly too high (57)."}, "notes": ["The remaining notes are on the crystal's structure and ground state.", "A real form can lie above another if it is made at high pressure or temperature. DFT can also misrank two forms, as r²SCAN puts rutile above anatase, and hcp Co above bcc.", "The gap in r²SCAN is typically 20 to 30% too narrow, by our tests."], "caution": "Some of these results are doubtful; see the notes after them.", "values": {"bulk_modulus_GPa": null, "shear_modulus_GPa": null, "young_modulus_GPa": null, "poisson_ratio": null, "elastically_stable": null, "elastic_constants_GPa": null, "density_g_per_cm3": 2.98}, "measured": ["Measured on Mg3ClB7O13 (boracite, orthorhombic, Pca21): density 2.95 g/cm³ (printed as specific gravity).", "Measured on Mg3B7O13Cl (boracite, Pca21): density 3 g/cm³ (printed as specific gravity)."], "structure": {"cell": {"a": 12.051}, "sites": [["Mg", "24c", 0, 0.25, 0.25], ["B", "24d", 0.25, 0, 0], ["B", "32e", 0.0804, 0.0804, 0.0804], ["O", "8a", 0, 0, 0], ["O", "96h", 0.0199, 0.098, 0.1808], ["Cl", "8b", 0.25, 0.25, 0.25]], "relaxed_in": "r²SCAN", "starting_structure": "a measured one from the Crystallography Open Database"}, "ground_state": {"method": "r²SCAN", "program": "dft", "energy_above_hull_meV_per_atom": 8, "magnetic_order": "none"}, "notes_on_the_results": {"notes": ["A strain of about 1% moves atoms by up to 0.27 Å, too far for the stresses to be taken as linear in it, so there are no reliable elastic constants. The crystal is very soft along that motion, or unstable. Atoms of the site Mg move furthest, one of them roughly along b, under the strain ε₂ = +1%, ε₅ = +1.5%.", "A linear fit to the stresses all the same gives, in GPa, C₁₁ = 319, C₁₂ = 76.6, C₄₄ = 54.4 (atoms relaxed under strains of about 1%). Hill's mean of those gives a bulk modulus of 157 GPa and a shear modulus of 75.5 GPa. These numbers may be far off, and don't count as results.", "The remaining notes are on the crystal's structure and ground state.", "The crystal lies 8 meV per atom above another structure of this formula, one from the Materials Project in space group Pca2_1."]}, "run_times": {"this_property": ["r²SCAN relaxation in a fixed cell for the elastic constants, 2 runs (48 atoms, 4×4×4 k-mesh, 7 steps): 78 to 83 s each on 16 vCPUs (AMD EPYC)."]}}